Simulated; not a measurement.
{"formula": "Ta2W2O11", "space_group": "C2", "property": "relaxed structure and formation energy", "method": {"name": "r²SCAN", "program": "dft", "known_error": "On oxides and halides in our tests, it missed measured formation enthalpies by 0.07 eV per atom and volumes by 1% on average. Its competing phases and elements may have used any of our builds. Put on one zero, their energies agreed within 0.13 meV per atom in nine of ten, but about one magnetic run in fifty ended in another state."}, "notes": ["The values with spin–orbit coupling rest on a further run, with no atom moved. All the others leave it out.", "The hull is built from a list of measured and predicted phases of these elements, in the same method. Most of those were relaxed by a learned potential and then loosely by DFT, which in a few left the potential's cell as it was.", "In our tests the cohesive energies of 22 transition metals missed by 0.4 eV per atom on average, and a compound carries its elements' errors in proportion.", "A label such as Ta1 counts that element's sites, in the structure's order.", "The formation energy is relative to bcc Ta, bcc W and O₂ molecules.", "The gap in r²SCAN is typically 20 to 30% too narrow, by our tests.", "With spin–orbit coupling a gap in r²SCAN is usually too narrow, so it needn't be nearer the real one than the gap without."], "structure": {"cell": {"a": 12.588, "b": 7.232, "c": 13.861, "beta": 114.86}, "sites": [["Ta", "4c", 0.2332, 0, 0.2717], ["Ta", "4c", 0.2492, 0.3315, 0.9613], ["W", "2a", 0, 0.1079, 0], ["W", "2b", 0, 0.5818, 0.5], ["W", "4c", 0.2296, 0.2729, 0.4878], ["O", "4c", 0.0904, 0.3635, 0.4727], ["O", "4c", 0.095, 0.2693, 0.9717], ["O", "4c", 0.0976, 0.7361, 0.4765], ["O", "4c", 0.0937, 0.9031, 0.98], ["O", "4c", 0.1058, 0.0885, 0.1491], ["O", "4c", 0.1054, 0.5605, 0.646], ["O", "4c", 0.1995, 0.8343, 0.3528], ["O", "4c", 0.2021, 0.2155, 0.3522], ["O", "4c", 0.2136, 0.5807, 0.9925], ["O", "4c", 0.2201, 0.3408, 0.8185], ["O", "4c", 0.222, 0.0346, 0.5246]], "relaxed_in": "r²SCAN", "before_relaxation": {"source": "a calculated one from the Alexandria database", "space_group": "C2", "cell": {"a": 12.731, "b": 7.326, "c": 13.993, "beta": 114.2}, "sites": [["Ta", "4c", 0.2336, 0, 0.2713], ["Ta", "4c", 0.2434, 0.3294, 0.9607], ["W", "2a", 0, 0.092, 0], ["W", "2b", 0, 0.5547, 0.5], ["W", "4c", 0.2409, 0.2816, 0.4894], ["O", "4c", 0.0921, 0.3573, 0.473], ["O", "4c", 0.0943, 0.2642, 0.9707], ["O", "4c", 0.0961, 0.7268, 0.4749], ["O", "4c", 0.0964, 0.8973, 0.9811], ["O", "4c", 0.1049, 0.0809, 0.1501], ["O", "4c", 0.1052, 0.5546, 0.6465], ["O", "4c", 0.2008, 0.8308, 0.3519], ["O", "4c", 0.2052, 0.2132, 0.3515], ["O", "4c", 0.2154, 0.5778, 0.9969], ["O", "4c", 0.2166, 0.346, 0.8192], ["O", "4c", 0.2223, 0.0331, 0.5252]]}}, "values": {"formation_energy_eV_per_atom": -2.569, "energy_above_hull_meV_per_atom": 111, "cohesive_energy_eV_per_atom": 6.78, "band_gap_eV": 2.54, "gap_is_direct": false, "least_direct_gap_eV": 2.63, "density_g_per_cm3": 5.25, "volume_Å3_per_atom": 19.08, "magnetic_order": "none", "formation_energy_with_spin_orbit_eV_per_atom": -2.56, "band_gap_with_spin_orbit_eV": 2.42, "least_direct_gap_with_spin_orbit_eV": 2.57, "dimensions_of_bonding": 3, "is_polar": true, "nearest_neighbours_Å": {"W–O": 1.79, "Ta–O": 1.81}, "neighbours": {"Ta1 and Ta2": "5 O at 1.81 to 2.06 Å", "W1, W2 and W3": "6 O at 1.79 to 2.07 Å [WO₆ octahedron, uneven bonds, angles 79 to 103°]", "O1 and O3": "2 W (1 at 1.79 to 1.80 and 1 at 2.04 to 2.07 Å) (142 to 147° apart)", "O2, O4, O5, O6 and O8": "1 W at 1.81 to 1.98 Å and 1 Ta at 1.87 to 2.06 Å (W–O–Ta 137 to 158°)", "O7": "1 Ta at 1.81 Å and 1 W at 2.05 Å (Ta–O–W 135°)", "O9 and O10": "2 Ta at 1.86 to 1.96 Å (136 to 155° apart)", "O11": "2 W at 1.81 and 2.02 Å (145° apart)"}, "shortest_distances_of_other_pairs_Å": {"Ta–Ta": 3.55, "Ta–W": 3.56, "W–W": 3.61}, "lowest_mixture_of_other_formulas": [{"formula": "Ta12WO33", "space_group": "C2", "share_of_atoms": 0.511, "formation_energy_eV_per_atom": -3.031, "structure_is_by_analogy": true}, {"formula": "WO3", "space_group": "Pbcn", "share_of_atoms": 0.489, "formation_energy_eV_per_atom": -2.313, "structure_is_from": "the Materials Project"}], "energy_above_that_mixture_meV_per_atom": 111}, "notes_on_the_results": {"notes": ["DFT reaches this structure both by itself and after a learned potential has taken the relaxation's first steps. No distortion of lower symmetry was looked for, except any that an order of spins or orbitals brings, so the crystal may be unstable against one.", "Through its 5 O, Ta1 shares corners with 1 Ta (Ta–O–Ta 136°) and 4 W. Through its 5 O, Ta2 shares corners with 3 Ta (Ta–O–Ta 136 to 155°) and 2 W. Through its 6 O, W1 shares corners with 6 Ta. Through their 6 O, W2 and W3 each share corners with 2 Ta and 4 W (W–O–W 142 to 147°).", "Another structure of this formula, one from OQMD in space group R-3m, lies 77 meV per atom below the crystal. That structure has a formation energy of −2.646 eV per atom and 15.7 Å³ per atom, and is listed with 15 atoms in its primitive cell. On its own mesh of k-points, that structure's gap is 3.4 eV in r²SCAN.", "No moments survive from a start with parallel spins.", "The band gap is indirect, from a point near k = (1, 0.2, 0) to the zone-boundary point k = (0, 0, 0.5). The least direct gap lies at the zone-boundary point k = (1, 0, 0). Here k is in the reciprocal axes of the conventional cell."]}, "run_times": {"relaxation_and_ground_state": ["The learned potential PET-MAD, first guess at the structure, which DFT may not use (30 atoms): 13 s on 4 vCPUs (Intel Xeon).", "r²SCAN single point, 3 runs (30 atoms): from 18 s (15 k-points, spin-polarised) to 39 s (75 k-points) on 16 vCPUs (AMD EPYC), summing to 77 s.", "r²SCAN single point (30 atoms, 15 k-points): 21 s on 4 vCPUs (AMD EPYC).", "r²SCAN relaxation, 2 runs (30 atoms, 15 k-points): 20 s (7 steps) and 26 s (9 steps) on 16 vCPUs (AMD EPYC).", "r²SCAN single point with band energies, 3 runs (30 atoms, 15 k-points): from 16 s (bands at 15 k-points) to 44 s (bands at 56 k-points) on 16 vCPUs (AMD EPYC), summing to 82 s.", "r²SCAN+SOC single point with band energies, 2 runs (30 atoms, 15 k-points): 41 s (with a search for the band edges over many further k-points) and 42 s (bands at 13 k-points) on 16 vCPUs (AMD EPYC).", "Together these used 79 vCPU-minutes."]}}